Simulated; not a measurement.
{"formula": "CaRhIrSn2", "space_group": "P4/nmm", "property": "optical response and colour of a metal", "method": {"name": "r²SCAN", "program": "dft", "known_error": "In our tests on 21 metals, its reflectance near 633 nm missed the measured one by 4 percentage points in the median, but by 19 to 28 in copper, TiN and AuAl₂, and in an earlier test by 38 in VN."}, "notes": ["The spectrum is that of independent particles, without local fields or spin–orbit coupling. The free electrons' damping isn't calculated, but taken as 0.1 eV. The transitions between bands are smeared by 0.1 eV, and their lifetimes, which would smooth peaks and dips, are left out.", "A reflectance is a flat surface's at normal incidence, and the colour is that of its mirror reflection in daylight. They and ε are means over polarisations. The film is free-standing and has that mean ε, and the sunlight is AM1.5G. The sphere is far smaller than the wavelength, and a value for a range is a mean over photon energy.", "The lowest plasmon is taken as the first energy at which ε₁ rises through zero with an ε₂ under 2, or under 5 if that zero is sharp. The strongest peak of energy loss can lie far higher. Over 8 eV ε₁ often grazes zero, so the plasmon can be many eV wide, and another zero could have counted. Its energy hasn't been tested against measurement."], "values": {"unscreened_plasma_energy_of_free_electrons_eV": 3.54, "least_unscreened_plasma_energy_over_polarisations_eV": 2.35, "polarisation_of_plasmon_and_onset": "across c", "lowest_plasmon_eV": 12.83, "interband_onset_eV": null, "reflectance_percent": {"450 nm": 48, "550 nm": 55, "633 nm": 63, "650 nm": 64}, "permittivity_at_633_nm": {"ε1": -7.7, "ε2": 13}, "interband_ε2": {"0.5 eV": 82, "0.75 eV": 60, "1 eV": 32, "1.25 eV": 33, "1.5 eV": 25, "2 eV": 13, "3 eV": 8.1, "5 eV": 5.6}, "plasmonic_quality_−ε1/ε2_at_633_nm": 0.58, "colour_CIELAB": {"L*": 80, "a*": 1, "b*": 7, "C*": 8}, "sunlight_absorbed_by_an_opaque_piece_percent": 38, "daylight_through_a_10_nm_film_percent": 34, "width_of_hyperbolic_range_eV": 0.0, "absorption_of_a_small_sphere_in_water_um2_per_um3": {"400 to 700 nm": 25, "700 to 1350 nm": 5.0}, "mean_interband_ε2_from_800_to_2500_nm": 44}, "structure": {"origin_choice": 2, "cell": {"a": 4.464, "c": 10.766}, "sites": [["Ca", "2c", 0.25, 0.25, 0.2441], ["Rh", "2a", 0.75, 0.25, 0], ["Ir", "2c", 0.25, 0.25, 0.6338], ["Sn", "2b", 0.75, 0.25, 0.5], ["Sn", "2c", 0.25, 0.25, 0.8744]], "relaxed_in": "r²SCAN", "starting_structure": "a calculated one from the Open Quantum Materials Database"}, "ground_state": {"method": "r²SCAN", "program": "dft", "energy_above_hull_meV_per_atom": 11, "magnetic_order": "none"}, "notes_on_the_results": {"notes": ["The free electrons' plasma energy is 3.54 eV (4.0 across c and 2.3 along c). The plasmon is given for light polarised across c, where the crystal conducts best. That polarisation's ε₁ first rises through zero at 1.24 eV, but with an ε₂ of 22 that is too damped to count as a plasmon. The lowest zero that is sharp, or has little loss, is the plasmon at 12.83 eV.", "Up to 8 eV, the mean ε₂ of the transitions between bands has a local peak of 6.6 at 6.2 eV. For light polarised across c, the ε₂ of the transitions between bands is already over 1 at 0.3 eV, the lowest energy that is looked at, so no onset is given. A clear window, in which it stays under 1 just above the plasmon, is looked for only where the plasmon lies under 5 eV.", "At 633 nm, by axis, ε is −5.8 + 15i across c and −12 + 9.9i along c. Depending on the polarisation, it reflects 58% across c and 72% along c, a contrast of 14 points.", "Between 0.5 and 5 eV, a small sphere of it in water absorbs with its most prominent peak at 3.60 eV, where its cross-section for each volume is 56 μm² per μm³ and ε is −1.5 + 5.6i for the polarisation that absorbs most. The sphere's plasmon needs ε₁ near −3.5 and a small ε₂.", "From 4.64 eV to 5.50 eV, ε₁ is negative for one polarisation and positive for another, and that is the widest of several such stretches. But to count as hyperbolic it has to be larger in size than ε₂ in both, and no such range is 0.05 eV wide. Within that stretch it comes nearest at 5.28 eV, where ε is 2.1 + 5.7i across c and −1.2 + 5.4i along c."]}, "run_times": {"this_property": ["r²SCAN single point with independent-particle optics (10 atoms, 294 k-points, 147-point k-mesh for the optics, 168 bands, k·p interpolation between the k-points): 86 s on 4 vCPUs (AMD EPYC)."]}}